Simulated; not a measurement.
{"formula": "Ag2AuSn2", "space_group": "P-1", "property": "Mössbauer parameters", "of": {"nucleus": "197Au"}, "method": {"name": "r²SCAN", "program": "dft", "known_error": "Those of linear gold(I) were 11 to 38% too small, and those of square-planar gold(III) up to 1.9 mm/s off, most of all where the measured one is near zero."}, "notes": ["Spin–orbit coupling is left out, which can move the gradients at and beside Au and Sn. In our tests it moved some heavy elements' by next to nothing, and Bi's in Bi₂Se₃ by over half.", "The line was fitted to shifts from −1.47 to +2.45 mm/s, so one outside that range may be further off.", "The remaining notes are on the crystal's structure and ground state.", "The crystal's structure is within 0.1 Å of space group C2/m.", "r²SCAN puts grey tin, the reference for Sn, about 0.1 eV per atom too far below white tin, the metal (against the real difference in Mehl et al., arXiv:2010.07168). So a metal's formation energy can be about 0.1 eV too high for each Sn atom, as our fit to measured intermetallics also finds, with a wide scatter. That changes its energy above the hull only where elemental Sn is a competing phase."], "structure": {"cell": {"a": 4.212, "b": 5.171, "c": 5.62, "alpha": 82.17, "beta": 89.79, "gamma": 65.89}, "sites": [["Ag", "2i", 0.2996, 0.3999, 0.1782], ["Au", "1a", 0, 0, 0], ["Sn", "2i", 0.392, 0.2187, 0.6844]], "relaxed_in": "r²SCAN", "starting_structure": "a calculated one from the Alexandria database"}, "values": {"sites": {"Au": {"isomer_shift_mm_per_s": null, "quadrupole_splitting_mm_per_s": 1.43, "Vzz_1e21_V_per_m2": 12.4, "asymmetry": 0.73, "Vzz_axis": "at 69° to its shortest bond (to Sn)"}}}, "ground_state": {"method": "r²SCAN", "program": "dft", "energy_above_hull_meV_per_atom": 79, "magnetic_order": "none"}, "notes_on_the_results": {"notes": ["The parameters are for atoms at rest. Velocities are for the γ ray of 77.3 keV. The splitting has the sign of eQVzz, for the ground level's tabulated quadrupole moment Q of +547 mb (Stone, IAEA, INDC(NDS)-0833, 2021).", "At Au the isomer shift comes out as +2.46 mm/s.", "By Löwdin's projections in the DFT code, Au's d orbitals hold 9.68 electrons, and dxy + dx²−y² − (dxz + dyz)/2 − dz² is −0.07, with z along the axis of Vzz. These counts move charge from anions to cations, so they compare only between sites with like neighbours, and to about 0.03 electron. A positive imbalance makes Vzz more positive, but uneven p orbitals, which aren't counted, often outweigh it.", "The isomer shift is against a source in Pt, from the density at the nucleus by a straight line that is fitted to the measured shifts of 12 sites. It misses those by nearly a fifth of their range, so the shift isn't given as a value."]}, "run_times": {"this_property": ["r²SCAN single point with electric field gradients (5 atoms, 4,096 k-points): 3.2 min on 16 vCPUs (Intel Xeon).", "r²SCAN single point with electric field gradients on a coarser k-mesh as a check (5 atoms, 1,848 k-points): 96 s on 4 vCPUs (Intel Xeon).", "r²SCAN single point (5 atoms, 960 k-points): 21 s on 16 vCPUs (AMD EPYC).", "Together these used 63 vCPU-minutes."]}}